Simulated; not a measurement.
{"formula": "CaIn2HfO6", "space_group": "R3", "property": "surface energy and band edges", "of": {"face": "(0 0 0 1)", "terminations": ["In, with 3 O at 0.94 Å beneath it as cut", "Ca, with 3 O at 0.84 Å beneath it as cut"]}, "method": {"name": "r²SCAN on a slab", "program": "dft"}, "notes": ["The cut breaks 11.3 Ca–O (2.45 Å) and 11.3 In–O (2.25 Å) bonds per nm², for the two new faces together.", "The slab's two sides differ, so its energy and stress are their means, and any pair of numbers is in the order of the terminations.", "The slab is bare and stoichiometric. A learned potential (PET-OMat) chose its cut.", "The values leave out spin–orbit coupling.", "The remaining notes are on the crystal's structure and ground state.", "The gap in r²SCAN is typically 20 to 30% too narrow, by our tests."], "caution": "Some of these results are doubtful; see the notes after them.", "values": {"mean_surface_energy_J_per_m2": null, "ionisation_energy_eV": null, "electron_affinity_eV": null}, "structure": {"cell": {"a": 5.548, "c": 14.742}, "sites": [["Ca", "3a", 0, 0, 0], ["In", "3a", 0, 0, 0.2171], ["In", "3a", 0, 0, 0.7197], ["Hf", "3a", 0, 0, 0.5096], ["O", "9b", 0.0146, 0.3564, 0.7832], ["O", "9b", 0.0657, 0.6916, 0.2761]], "relaxed_in": "r²SCAN", "starting_structure": "a calculated one from the Alexandria database", "slab": {"atoms": 50, "thickness_A": 24.6, "surface_cell": {"a": 5.55, "b": 5.55, "gamma": 120.0}}}, "ground_state": {"method": "r²SCAN", "program": "dft", "energy_above_hull_meV_per_atom": 67, "magnetic_order": "none"}, "notes_on_the_results": {"notes": ["As cut, the slab has an electric field inside, from a polar cut or from charge that passes between its sides, and it wasn't relaxed. Another termination of this face needn't have one. Such a field tilts a slab's levels, and makes its energy depend on its thickness. So its figures are unreliable, and none is given as a value."], "on_the_method": {"known_error": "None applies, since it gives no value."}}, "run_times": {"this_property": ["The learned potential PET-OMat, first guess at the structure, which DFT may not use (10 atoms): 7 s on 4 vCPUs (Intel Xeon).", "The learned potential PET-OMat, screening and relaxations of candidate slabs, 4 runs (at most 128 atoms): from 82 s (1 face) to 5.5 min (14 faces) on 16 vCPUs, summing to 11 min.", "r²SCAN single point, 15 runs: from 9 s (40 atoms, 6 k-points, cell with vacuum) to 3.3 min (50 atoms, 100 k-points, cell with vacuum) on 16 vCPUs, summing to 13 min.", "r²SCAN single point, 5 runs: from 19 s (10 atoms, 96 k-points) to 36 s (30 atoms, 9 k-points, cell with vacuum) on 4 vCPUs (Intel Xeon), summing to 2.0 min.", "r²SCAN relaxation in a fixed cell, 4 runs (cell with vacuum): from 16 s (40 atoms, 6 k-points, 7 steps) to 31 s (60 atoms, 6 k-points, 6 steps) on 16 vCPUs, summing to 92 s.", "r²SCAN single point with band energies, 2 runs (cell with vacuum): 63 s (50 atoms, 16 k-points, bands at 38 k-points) and 64 s (60 atoms, 12 k-points, bands at 29 k-points) on 16 vCPUs (AMD EPYC).", "r²SCAN single point with band energies, 2 runs (10 atoms, bands at 1 k-point): 9 s (50 k-points) and 11 s (4×4×4 k-mesh) on 4 vCPUs (Intel Xeon).", "HSE06 single point with band energies (10 atoms, 50 k-points, bands at 2 k-points): 27 s on 16 vCPUs (Intel Xeon).", "HSE06 single point, 2 runs (cell with vacuum): 59 s (40 atoms, 6 k-points) and 97 s (30 atoms, 9 k-points) on 16 vCPUs.", "Together these used 8.2 vCPU-hours.", "These runs were for 5 cuts of its faces together."]}}